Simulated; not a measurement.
{"formula": "YMn4Fe8", "space_group": "I4/mmm", "property": "orbital make-up of the electronic states", "method": {"name": "r²SCAN, with Löwdin's projections of the states", "program": "our DFT code", "known_error": "In our tests on 61 crystals, our DFT code and VASP agreed within 0.05 eV on a centre and 1 point on a share nine times in ten, but another choice of orbitals often changes a share by 10 to 60% of itself, and typically moves a centre by 0.1 eV, or by 0.3 for an early metal's d and 0.7 for a metal's p."}, "notes": ["Our DFT code projects the states on free atoms' orbitals, made orthogonal by Löwdin's method, and our own script averages over energy, so counts and shares are approximate.", "A shell's centre is the mean energy of the middle 80% of its filled states, over all its element's atoms, and its marks are the means around their 10% and 90% points. Its count includes its share of the bonds, so a formally empty shell has one too.", "Energies are from the Fermi level, and states are counted down to −12 eV, or −17 for Y 4d. A shell may have gaps between its marks, so its centre is a mean and needn't be a level. Weight in a distant band can pull a mark far out, and the centre too.", "Densities of states are of both spins, and are converged to about 5%, except beside narrow peaks and in dips. Those at the Fermi level are averaged over about 0.1 eV, so beside a steep edge they take in its tail.", "The rest of the states lies in shells that aren't named, such as most elements' outer s, or in no orbital, as between the atoms. Most metals' empty p shells aren't projected on, so their neighbours' counts and shares take in part of that weight.", "The d shell of Y is wide enough to take in part of the neighbours' states, so its weight in the filled states and at the Fermi level can be too high.", "The remaining notes are on the crystal's structure and ground state.", "r²SCAN puts the magnetic metals Cr, Fe and Co too low in energy beside many of their compounds, so one that has been made can seem unstable, most of all where that element is among its competing phases.", "r²SCAN can give a metal moments that are too large, or that the real one lacks, and can choose the wrong order."], "caution": "The crystal's structure or ground state is in some doubt; see the notes after the results.", "structure": {"cell": {"a": 8.668, "c": 4.692}, "sites": [["Y", "2a", 0, 0, 0], ["Mn", "8f", 0.25, 0.25, 0.25], ["Fe", "8i", 0.3611, 0, 0], ["Fe", "8j", 0.2639, 0.5, 0]], "relaxed_in": "r²SCAN", "starting_structure": "a calculated one from the Alexandria database"}, "values": {"filled_shells": {"Y 4d": {"electrons_per_atom": 2.3, "centre_eV": -2.31, "lower_mark_eV": -4.8, "upper_mark_eV": -0.4}, "Mn 3d": {"electrons_per_atom": 5.8, "centre_eV": -2.77, "lower_mark_eV": -4.5, "upper_mark_eV": -0.7}, "Fe 3d": {"electrons_per_atom": 6.7, "centre_eV": -2.67, "lower_mark_eV": -4.5, "upper_mark_eV": -0.7}}, "states_at_the_fermi_level_per_eV_per_atom": 0.76, "mean_states_per_eV_per_atom_in_ranges_from_the_fermi_level": {"−1.5 to 0 eV": 1.03, "−0.3 to 0 eV": 0.94, "0 to 0.3 eV": 0.82, "0 to 1.5 eV": 0.98}, "shares_at_the_fermi_level_percent": {"Fe 3d": 53, "Mn 3d": 25, "Y 4d": 6, "the rest": 15}, "states_at_the_fermi_level_per_eV_per_atom_of_its_element": {"Y 4d": 0.61, "Mn 3d": 0.62, "Fe 3d": 0.66}}, "ground_state": {"method": "r²SCAN", "program": "our DFT code", "energy_above_hull_meV_per_atom": 182, "magnetic_order": "antiferromagnetic"}, "notes_on_the_results": {"notes": ["Within 1.5 eV of the Fermi level the density of states, per eV and atom and averaged over about 0.1 eV, is highest (1.40) at the upper end of that range. Within 1.5 eV of the Fermi level it is lowest (0.72) at +0.40 eV.", "The remaining notes are on the crystal's structure and ground state.", "In its magnetic order, a distortion shifts atoms by up to 0.03 Å, which is averaged out in the structure that is given."]}, "run_times": {"this_property": ["Our DFT code, r²SCAN single point with density of states (26 atoms, 128 k-points, 896-point k-mesh for the density of states, spin-polarised): 2.3 min on 16 vCPUs (AMD EPYC)."]}}